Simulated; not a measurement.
{"formula": "Y2CuGe3", "space_group": "Fmmm", "property": "plasma frequency and Fermi velocity", "method": {"name": "r²SCAN", "program": "The DFT code and BoltzTraP2 26.3.1", "known_error": "In our tests on 28 metals, its plasma frequencies missed the measured ones by 13% in the median and were mostly too high, most of all in the magnets Fe and FeSn, at 1.7 and 2.6 times the measured."}, "notes": ["BoltzTraP2 interpolated the bands from 1024 irreducible k-points. The sums over the Fermi surface are at 300 K, without spin–orbit coupling. The plasma frequency is Drude's, unscreened. All electrons are taken to have one mean free path λ, which isn't calculated. Correlations that make electrons heavier are left out."], "values": {"plasma_frequency_eV": 3.08, "rms_fermi_velocity_1e5_m_per_s": 5.2, "resistivity_times_mean_free_path_1e-16_ohm_m2": 28.7, "lowest_plasma_frequency_eV": 2.85, "highest_plasma_frequency_eV": 3.38, "resistivity_times_mean_free_path_along_best_axis_1e-16_ohm_m2": 25.3, "resistivity_times_mean_free_path_along_worst_axis_1e-16_ohm_m2": 30.9}, "structure": {"cell": {"a": 8.153, "b": 8.216, "c": 14.219}, "sites": [["Y", "8f", 0.25, 0.25, 0.25], ["Y", "8g", 0.2428, 0, 0], ["Cu", "8i", 0, 0, 0.3329], ["Ge", "8i", 0, 0, 0.1708], ["Ge", "16m", 0, 0.2392, 0.4144]], "relaxed_in": "r²SCAN", "starting_structure": "a calculated one from the Alexandria database"}, "ground_state": {"method": "r²SCAN", "program": "dft", "energy_above_hull_meV_per_atom": 17, "magnetic_order": "none"}, "notes_on_the_results": {"notes": ["The plasma frequency is 3.38 eV along b, 2.99 along c and 2.85 along a, with a root mean square of 3.08. On their own k-mesh, these sums have 0.27 states per eV and atom at the Fermi level.", "The resistivity times λ is 25.3 × 10⁻¹⁶ Ω m² along b, 30.8 along c and 30.9 along a, with a harmonic mean of 28.7."]}, "run_times": {"this_property": ["r²SCAN single point with band energies, 7 runs (12 atoms, 180 k-points): from 11 s (bands at 71 k-points) to 51 s (bands at 1,024 k-points) on 16 vCPUs (AMD EPYC), summing to 3.3 min.", "BoltzTraP2, band interpolation and Boltzmann transport, 4 runs (12 atoms, 4 bands): from 4 s (71 irreducible k-points) to 6 s (1,024 irreducible k-points) on 4 vCPUs (AMD EPYC), summing to 18 s.", "Together these used 55 vCPU-minutes."]}}